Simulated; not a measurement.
{"formula": "Rb2PbPuBr8", "space_group": "P2/m", "property": "Bader charges", "method": {"name": "r²SCAN+U (U = 1 eV on Pu), with Bader's analysis of the density", "program": "our DFT code", "known_error": "In our tests on over 100 crystals, our DFT code's and VASP's mean charges of an element differed by 0.01 e in the median, and by about 0.3 e at most, in perchlorates, where our DFT code's match a calculation with all the electrons."}, "notes": ["Sites are numbered by element in the order of the structure's list, and are given only where an element's atoms differ by 0.05 e or more.", "A Bader charge is not an oxidation state: in a salt it's usually smaller, and in an alloy it also counts how the atoms share the space.", "Our own script averages the atoms' charges, and gives any maximum of the density on a bond between two like atoms of a non-metal or metalloid to those atoms.", "The values leave out spin–orbit coupling.", "The remaining notes are on the crystal's structure and ground state.", "Without spin–orbit coupling, the gap in r²SCAN+U of a compound of Pb, Bi or Po can be far wider than the real one, as it is in PbTe and Bi₂Te₃.", "r²SCAN+U can choose the wrong magnetic order, or give one to a crystal that really has none."], "caution": "The crystal's structure or ground state is in some doubt; see the notes after the results.", "structure": {"cell": {"a": 6.848, "b": 9.041, "c": 8.023, "beta": 90.28}, "sites": [["Rb", "2i", 0, 0.2487, 0], ["Pb", "1g", 0.5, 0, 0.5], ["Pu", "1h", 0.5, 0.5, 0.5], ["Br", "2m", 0.2745, 0, 0.1914], ["Br", "2n", 0.2921, 0.5, 0.2067], ["Br", "4o", 0.257, 0.2761, 0.6193]], "relaxed_in": "r²SCAN+U (U = 1 eV on Pu)", "starting_structure": "a calculated one from the Alexandria database"}, "values": {"mean_charges_e": {"Rb": 0.86, "Pb": 1.24, "Pu": 2.12, "Br": -0.64}, "charges_of_unlike_sites_e": {"Br1": -0.72, "Br2": -0.62, "Br3": -0.6}, "mean_basin_volumes_Å3": {"Rb": 29.9, "Pb": 26.8, "Pu": 19.4, "Br": 43.9}}, "ground_state": {"method": "r²SCAN+U", "program": "our DFT code", "energy_above_hull_meV_per_atom": 81, "magnetic_order": "ferromagnetic", "kind_of_order_is_decided_in_this_method": false}, "notes_on_the_results": {"notes": ["The basins leave out 8% of the cell, where the density is under 0.001 electrons per bohr³.", "The remaining notes are on the crystal's structure and ground state.", "The ground state's moments on plutonium are the spins alone, without the orbital moments that spin–orbit coupling brings. The real moments on plutonium, and their order, may be quite different, or they may vanish.", "The magnetic order is undecided, since the lowest states are too close to rank with confidence."]}, "run_times": {"this_property": ["Our DFT code, r²SCAN+U single point with Bader charges (12 atoms, 80 k-points, spin-polarised): 45 s on 16 vCPUs (Intel Xeon)."]}}